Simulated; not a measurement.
{"title": "HCl turning OH into H₂O, with H₂O as the proton's relay, on hydroxylated α-Al₂O₃(0001), with 15.3 bridging OH per nm²", "sort": "an anion's removal by an acid", "process": "chemical etching, by neutral molecules or atoms in a vacuum, with no ions, light or solvent", "equation": "*Al + *OH + HCl(g) + H₂O(g) → *Al–Cl + H₂O(g) + H₂O(g)", "notation": "A star marks an atom that is bound to the rest of the solid, a dot a dangling bond, and (g) one molecule or atom in the gas.", "surface": "hydroxylated α-Al₂O₃(0001), with 15.3 bridging OH per nm².", "molecules": ["HCl, hydrogen chloride", "H₂O, water"], "series": [{"series": "A molecule parts over two of the surface's atoms (the proton's relay: H₂O; the surface: hydroxylated α-Al₂O₃(0001), with 15.3 bridging OH per nm²; the atoms to which its halves are drawn: Al and OH)", "what_changes": "the etchant", "here": "HCl"}, {"series": "A molecule parts over two of the surface's atoms (the etchant: HCl; the surface: hydroxylated α-Al₂O₃(0001), with 15.3 bridging OH per nm²; the atoms to which its halves are drawn: Al and OH)", "what_changes": "the proton's relay", "here": "H₂O"}, {"series": "A molecule parts over two of the surface's atoms (the etchant: HCl; the proton's relay: H₂O; the atoms to which its halves are drawn: a cation and OH)", "what_changes": "the surface and its site", "here": "hydroxylated α-Al₂O₃(0001), with 15.3 bridging OH per nm²; Al and OH"}], "method": {"slab": "The slab was cut from the bulk crystal, with 4 Al–O₃–Al layers, of which the lowest is held. Each outer Al was replaced by three H. Its back is bare and relaxed. For this record DFT relaxed all but the 35 held atoms of the slab's 154 (Al₄₉H₂₁O₈₄), in a periodic cell of 12.58 by 12.58 Å at 120° (1.37 nm²) that is 22.5 Å high.", "dft": "Plane-wave PAW DFT, with a cutoff of 540 eV (around which the plane waves fade out), the Γ point alone, Gaussian smearing of 0.01 eV and a dipole correction. Each gas is one molecule in a box, at the same cutoff. Structures were converged on r²SCAN+rVV10's own forces, to 0.03 eV/Å unless a doubt says otherwise, by our optimiser, in which a learned potential only chooses the next point. Each energy is then a single point with a search for lower electronic states, magnetic ones included. The values in HSE06-D3(BJ), rev-vdW-DF2, RPBE and ωB97M-V are such single points on r²SCAN+rVV10's structures, and not those methods' own minima or saddles. RPBE has no dispersion term, so can put a state that dispersion binds, as it does a large adsorbed molecule, far too high.", "search": "Paths were searched with the potential PET-MAD (PET-MAD-S 1.6, learned from r²SCAN without spin), with D3(BJ) added. From 12 choices of reacting atoms it relaxed 179 poses with the bonds half made, tried to climb from 36 of them to saddles, and drove the bonds from 16 other starts, and found 10 paths, repeats included. The choices were of these sorts: over two bonded atoms; over two atoms that aren't bonded. 5 of the lowest paths were then tried in DFT. The record gives one that runs downhill from the gas if there is one, and otherwise the lowest, preferring those without side reactions. Each saddle has a negative curvature in DFT, and was followed down on both sides. A lower path, or another reaction altogether, may exist. Any barrier between the gas and the path's start wasn't searched for in DFT. Beside those counts, a second search from 40 new starts, with another learned potential, offered DFT two further paths. The lowest product was also sought by a second search, from new starts. DFT also relaxed an adsorbed form that an earlier search had met on this surface, for this step or another. That gave the adsorbed complex.", "zero_point_terms": "They are harmonic, from the vibrations of 18 atoms at and around the reacting bonds, with all the others held.", "warnings": "The optimiser's points go through the program's interface for dynamics, which can warn of a trajectory's energy whenever the search jumps to an unrelated structure. A real change of electronic state at a given structure shows against its single point, and is then listed as a doubt."}, "known_errors": ["This sort of step hasn't been checked against measurements. Where 17 saddles from the same search were set against experiments, mostly for small molecules on silicon and metals, r²SCAN+rVV10's energy from the gas was off by 0.38 eV on average (70% of their mean size), and too low in 16.", "In a random 44 steps with a whole barrier, a harder search from another seed moved that by a mean 0.04 eV (3%), and lowered no highest saddle by over 0.05 eV, but in two it found only a barrier 0.3 or 0.5 eV (5 or 48%) higher. Of eight with a partial or stray path, it lowered one by 1.05 eV (75% of those barriers' mean). Of 11 with no barrier, it gave a saddle in one. ", "Energies are electronic ones, extrapolated to no smearing, with no zero-point, thermal or entropy terms and no spin–orbit coupling. They hold for this slab and coverage, and the slab's size wasn't varied for this case."], "doubts": ["Some of these results are doubtful; see the notes after them."], "reacting_bonds": {"mechanism_searched": "The molecule's Cl goes to Al. Its H goes to OH, which leaves as H₂O. The proton goes by way of H₂O, which takes it and gives up one of its own.", "site_and_mechanism": "over two bonded atoms", "bonds_to_form": ["Al106–Cl155", "O157–H156", "O132–H158"], "bonds_to_break": ["Cl155–H156", "O157–H158"], "bonds_free_to_break_or_stay": ["O132–Al104", "O132–Al106"]}, "outcome": "One saddle was found on the path. The step's largest rise is from the adsorbed complex to the products apart.", "values": [{"quantity": "barrier, for a later part of the step", "definition": "The energy of the saddle less that of the adsorbed complex. The path itself starts 0.22 eV above the latter, and no barrier between those two was calculated.", "eV": {"r²SCAN+rVV10": 1.34, "HSE06-D3(BJ)": 1.24, "rev-vdW-DF2": 1.14, "RPBE": 0.74, "ωB97M-V": 1.37}, "agreement": "The slab's 4 methods with dispersion span 0.23 eV, or 17% of r²SCAN+rVV10's value.", "zero_point_term_to_add_eV": {"r²SCAN+rVV10": -0.03}}, {"quantity": "saddle's energy from the gas, for a later part of the step", "definition": "The energy of the saddle less that of the reactants apart. It's negative where the saddle lies below the gas's level.", "eV": {"r²SCAN+rVV10": -0.32, "HSE06-D3(BJ)": -0.42, "rev-vdW-DF2": -0.4, "RPBE": -0.07, "ωB97M-V": -0.15}, "agreement": "The slab's 4 methods with dispersion agree on the sign, and span 0.27 eV, or 84% of r²SCAN+rVV10's value. RPBE, without dispersion, has the same sign as r²SCAN+rVV10.", "zero_point_term_to_add_eV": {"r²SCAN+rVV10": 0.16}}, {"quantity": "reverse barrier, for a part of the step", "definition": "The energy of the saddle less that of the path's end.", "eV": {"r²SCAN+rVV10": 0.46, "HSE06-D3(BJ)": 0.44, "rev-vdW-DF2": 0.32, "RPBE": 0.01, "ωB97M-V": 0.55}, "agreement": "The slab's 4 methods with dispersion span 0.23 eV, or 50% of r²SCAN+rVV10's value.", "zero_point_term_to_add_eV": {"r²SCAN+rVV10": -0.03}}, {"quantity": "largest rise", "definition": "Each method's own largest rise from one state to a later one, between the reactants and the products, among the states that it calculated. In r²SCAN+rVV10 it's from the adsorbed complex to the products apart.", "eV": {"r²SCAN+rVV10": 2.01, "HSE06-D3(BJ)": 1.85, "rev-vdW-DF2": 1.86, "RPBE": 1.16, "ωB97M-V": 1.84}, "agreement": "The slab's 4 methods with dispersion span 0.17 eV, or 8% of r²SCAN+rVV10's value.", "zero_point_term_to_add_eV": {"r²SCAN+rVV10": -0.18}}, {"quantity": "adsorption energy", "definition": "The energy of the adsorbed complex less that of the reactants apart. It's negative where the gas binds, and includes a proton's move to a base. Only places near the reacting sites were searched.", "eV": {"rev-vdW-DF2": -1.54, "RPBE": -0.81, "ωB97M-V": -1.52}, "zero_point_term_to_add_eV": {"r²SCAN+rVV10": 0.19}}, {"quantity": "reaction energy", "definition": "The energy of the products apart less that of the reactants apart. It's negative where the step releases energy. The surface after was relaxed from this path's end, and may not be in its lowest form.", "eV": {"r²SCAN+rVV10": 0.36, "HSE06-D3(BJ)": 0.19, "rev-vdW-DF2": 0.32, "RPBE": 0.34, "ωB97M-V": 0.32}, "agreement": "The slab's 4 methods with dispersion agree on the sign, and span 0.17 eV, or 47% of r²SCAN+rVV10's value. RPBE, without dispersion, has the same sign as r²SCAN+rVV10.", "zero_point_term_to_add_eV": {"r²SCAN+rVV10": 0.01}}, {"quantity": "reaction energy before anything leaves", "definition": "The energy of the path's end less that of the reactants apart.", "eV": {"r²SCAN+rVV10": -0.78, "HSE06-D3(BJ)": -0.86, "rev-vdW-DF2": -0.72, "RPBE": -0.08, "ωB97M-V": -0.71}, "agreement": "The slab's 4 methods with dispersion agree on the sign, and span 0.15 eV, or 19% of r²SCAN+rVV10's value. RPBE, without dispersion, has the same sign as r²SCAN+rVV10.", "zero_point_term_to_add_eV": {"r²SCAN+rVV10": 0.19}}, {"quantity": "desorption energy of what leaves", "definition": "The energy of the products apart less that of the path's end. It includes the surface's relaxation afterwards, and no barrier to it was searched for.", "eV": {"r²SCAN+rVV10": 1.13, "HSE06-D3(BJ)": 1.05, "rev-vdW-DF2": 1.03, "RPBE": 0.43, "ωB97M-V": 1.03}, "agreement": "The slab's 4 methods with dispersion agree on the sign, and span 0.10 eV, or 9% of r²SCAN+rVV10's value. RPBE, without dispersion, has the same sign as r²SCAN+rVV10.", "zero_point_term_to_add_eV": {"r²SCAN+rVV10": -0.19}}], "notes": ["In the adsorbed complex a proton is already shared or has passed to a base, and no other bond has changed. That is the lowest state found before the highest saddle.", "Where two minima follow each other on the path, the saddle between them wasn't located. They can differ in conformation or in bonding.", "A separate search over sites and conformers found no product of this equation alone that lies more than 0.05 eV below this path's.", "The first search's path had its top at -0.32 eV from the reactants apart in r²SCAN+rVV10, and a saddle at which none of the step's bonds was clearly changing. So the search was repeated from another seed. That gave a path whose saddles and end reach +0.57 eV. It was less sound or not clearly better, so this record gives the first. The first's reaction energy, with any further reactions, is +0.36 eV.", "No rate is given, since the barrier or the vibrations that were calculated don't support one."], "states": {"about": "All of these are r²SCAN+rVV10's, unless a key names another method. An atom's number is its place in the cell, and a bonded neighbour is any atom within about 1.3 times the sum of the covalent radii, which at a saddle can be a mere contact. Energies count from the surface before the step, with any arriving gas far away. An imaginary wavenumber is from DFT's curvature along a direction that the optimiser's model gave, so its size is a lower limit. Stiff vibrations are the harmonic ones above 1300 cm⁻¹, of the atoms around the reacting bonds alone. A slab's gap and edges are those of the whole thin slab at its k-points, surface states and underside included, so they aren't the material's own. Where a molecule has no bound empty level, its LUMO is a state of its box. The dipole is the whole cell's, and is positive where its positive end is on top.", "in_order": [{"state": "the surface before the step", "is": "a minimum", "lengths_Å": {"O132–Al104": 1.93, "O132–Al106": 1.82}, "stiff_vibrations_per_cm": [3614], "bonded_neighbours_Å": {"Al104": "O96 1.88, O90 1.89, O78 1.89, O132 1.93, O125 1.93, O118 1.94", "Al106": "O132 1.82, O120 1.82, O117 1.83, O96 1.91, O85 1.94, O84 1.95", "O132": "H148 0.97, Al106 1.82, Al104 1.93"}, "bader_charges_e": {"Al104": 2.6, "Al106": 2.6, "O132": -1.5}, "gap_eV": {"r²SCAN+rVV10": 5.0, "HSE06-D3(BJ)": 5.69}, "band_edges_from_the_vacuum_eV": {"r²SCAN+rVV10": {"highest_filled": -5.57, "lowest_empty": -0.57}, "HSE06-D3(BJ)": {"highest_filled": -6.32, "lowest_empty": -0.63}}, "dipole_e_Å": 0.84}, {"state": "the first arriving gas", "is": "a molecule of HCl", "lengths_Å": {"Cl155–H156": 1.28}, "stiff_vibrations_per_cm": [2974], "bonded_neighbours_Å": {"Cl155": "H156 1.28", "H156": "Cl155 1.28"}, "bader_charges_e": {"Cl155": -0.29, "H156": 0.29}, "homo_lumo_gap_eV": {"r²SCAN+rVV10": 7.77, "HSE06-D3(BJ)": 8.29}}, {"state": "the second arriving gas", "is": "a molecule of H₂O", "lengths_Å": {"O157–H158": 0.96}, "stiff_vibrations_per_cm": [1642, 3811, 3913], "bonded_neighbours_Å": {"O157": "H158 0.96, H159 0.96", "H158": "O157 0.96"}, "bader_charges_e": {"O157": -1.13, "H158": 0.57}, "homo_lumo_gap_eV": {"r²SCAN+rVV10": 7.22, "HSE06-D3(BJ)": 7.97}}, {"state": "the adsorbed complex", "is": "a minimum off the path, the lowest that was found before the step's heavy atoms react, which may lie at another site", "lengths_Å": {"O157–H156": 0.99, "Cl155–H156": 2.07, "O157–H158": 2.69, "H158–O132": 1.03, "H158–Al106": 2.41}, "stiff_vibrations_per_cm": [1630, 1641, 2540, 3255, 3306, 3869], "bonded_neighbours_Å": {"Al106": "O120 1.81, O117 1.81, O84 1.88, O96 1.90, O85 1.90, O132 1.92", "O132": "H148 0.99, H158 1.03, Al106 1.92, Al104 2.13", "Cl155": "none", "H156": "O157 0.99", "O157": "H159 0.96, H156 0.99", "H158": "O132 1.03"}, "bader_charges_e": {"Al106": 2.6, "O132": -1.4, "Cl155": -0.76, "H156": 0.62, "O157": -1.22, "H158": 0.61, "sum over the atoms from the gas": -0.16}, "gap_eV": {"r²SCAN+rVV10": 5.32, "HSE06-D3(BJ)": 6.05}, "dipole_e_Å": 0.27}, {"state": "the path's start", "is": "a minimum", "energy_eV": -1.44, "lengths_Å": {"Al106–Cl155": 4.19, "O157–H156": 1.02, "O132–H158": 1.03, "Cl155–H156": 1.91, "O157–H158": 1.51, "O132–Al104": 2.09, "O132–Al106": 1.9}}, {"state": "intermediate 1", "is": "a minimum", "energy_eV": -1.0, "lengths_Å": {"Al106–Cl155": 3.9, "O157–H156": 0.96, "O132–H158": 0.97, "Cl155–H156": 5.34, "O157–H158": 3.5, "O132–Al104": 2.28, "O132–Al106": 1.92}}, {"state": "the saddle", "is": "a saddle", "energy_eV": -0.32, "lengths_Å": {"Al106–Cl155": 4.31, "O157–H156": 0.96, "O132–H158": 0.96, "Cl155–H156": 6.38, "O157–H158": 2.8, "O132–Al104": 3.4, "O132–Al106": 3.36}, "angles_deg": {"H156–Cl155–Al106": 71, "O132–Al106–Cl155": 43, "Cl155–H156–O157": 70, "H158–O157–H156": 102, "O157–H158–O132": 122, "Al104–O132–H158": 121, "Al106–O132–H158": 125}, "imaginary_wavenumber_per_cm": 69, "stiff_vibrations_per_cm": [1642, 1649, 3056, 3493, 3824, 3863], "bonded_neighbours_Å": {"Al104": "O90 1.78, O96 1.85, O78 1.85, O118 1.86, O125 1.90", "Al106": "O120 1.76, O117 1.79, O84 1.82, O85 1.88, O96 1.89", "O132": "H158 0.96, H148 1.00", "Cl155": "none", "H156": "O157 0.96", "O157": "H156 0.96, H159 0.98", "H158": "O132 0.96"}, "bader_charges_e": {"Al104": 2.58, "Al106": 2.58, "O132": -1.23, "Cl155": -0.77, "H156": 0.58, "O157": -1.21, "H158": 0.58}, "gap_eV": {"r²SCAN+rVV10": 4.7, "HSE06-D3(BJ)": 5.33}, "dipole_e_Å": -0.17}, {"state": "intermediate 2", "is": "a minimum", "energy_eV": -0.45, "lengths_Å": {"Al106–Cl155": 3.62, "O157–H156": 0.96, "O132–H158": 0.97, "Cl155–H156": 6.4, "O157–H158": 2.06, "O132–Al104": 3.71, "O132–Al106": 4.64}}, {"state": "the path's end", "is": "a minimum", "energy_eV": -0.78, "lengths_Å": {"Al106–Cl155": 2.44, "O157–H156": 0.96, "O132–H158": 0.97, "Cl155–H156": 6.19, "O157–H158": 1.95, "O132–Al104": 4.21, "O132–Al106": 5.03}, "stiff_vibrations_per_cm": [1613, 1654, 3085, 3583, 3836, 3841], "bonded_neighbours_Å": {"Al104": "O90 1.79, O96 1.85, O78 1.86, O118 1.89, O125 1.89", "Al106": "O117 1.81, O120 1.81, O85 1.92, O96 1.92, O84 1.92, Cl155 2.44", "O132": "H148 0.96, H158 0.97", "Cl155": "Al106 2.44", "H156": "O157 0.96", "O157": "H156 0.96, H159 1.00", "H158": "O132 0.97"}, "bader_charges_e": {"Al104": 2.59, "Al106": 2.58, "O132": -1.2, "Cl155": -0.83, "H156": 0.56, "O157": -1.22, "H158": 0.61}, "gap_eV": {"r²SCAN+rVV10": 5.29, "HSE06-D3(BJ)": 6.0}, "dipole_e_Å": 0.35}, {"state": "the surface after the step", "is": "a minimum", "lengths_Å": {"Al106–Cl155": 2.43}, "bonded_neighbours_Å": {"Al104": "O90 1.79, O96 1.84, O78 1.85, O118 1.89, O125 1.92", "Al106": "O120 1.81, O117 1.81, O85 1.92, O96 1.92, O84 1.92, Cl155 2.43", "Cl155": "Al106 2.43"}, "bader_charges_e": {"Al104": 2.59, "Al106": 2.58, "Cl155": -0.83}, "gap_eV": {"r²SCAN+rVV10": 5.36, "HSE06-D3(BJ)": 6.09}, "band_edges_from_the_vacuum_eV": {"r²SCAN+rVV10": {"highest_filled": -6.13, "lowest_empty": -0.77}, "HSE06-D3(BJ)": {"highest_filled": -6.88, "lowest_empty": -0.79}}, "dipole_e_Å": 0.41}, {"state": "the first leaving gas", "is": "a molecule of H₂O", "lengths_Å": {"O132–H158": 0.96}, "stiff_vibrations_per_cm": [1642, 3810, 3913], "bonded_neighbours_Å": {"O132": "H158 0.96, H148 0.96", "H158": "O132 0.96"}, "bader_charges_e": {"O132": -1.13, "H158": 0.57}, "homo_lumo_gap_eV": {"r²SCAN+rVV10": 7.22, "HSE06-D3(BJ)": 7.97}}, {"state": "the second leaving gas", "is": "a molecule of H₂O", "lengths_Å": {"O157–H156": 0.96}, "stiff_vibrations_per_cm": [1641, 3809, 3912], "bonded_neighbours_Å": {"H156": "O157 0.96", "O157": "H159 0.96, H156 0.96"}, "bader_charges_e": {"H156": 0.57, "O157": -1.14}, "homo_lumo_gap_eV": {"r²SCAN+rVV10": 7.22, "HSE06-D3(BJ)": 7.97}}]}, "structures": {"about": "Positions in Å of the reacting groups and the atoms that hold them, with the vacuum along +z. The minima and saddles are r²SCAN+rVV10's. The slab is periodic in its plane, so two bonded atoms may be printed a cell apart.", "the path's start": "O78 11.96 3.22 10.47; O84 12.84 -1.45 10.44; O85 13.67 0.95 10.46; O90 9.19 2.53 10.45; O96 11.19 0.49 10.50; Al104 10.75 2.10 11.33; Al106 12.60 -0.06 11.67; O117 11.46 -1.09 12.64; O118 10.56 3.54 12.59; O120 14.10 -0.46 12.56; O125 9.64 1.14 12.59; O132 12.29 1.57 12.62; H148 13.14 2.10 12.61; Cl155 14.33 0.83 15.39; H156 12.52 1.44 15.35; O157 11.56 1.64 15.05; H158 11.97 1.51 13.60; H159 11.06 0.89 15.38", "the saddle": "O78 11.96 3.18 10.43; O84 12.85 -1.47 10.44; O85 13.65 0.97 10.50; O90 9.14 2.54 10.42; O96 11.22 0.50 10.51; Al104 10.67 2.12 11.21; Al106 12.61 -0.12 11.63; O117 11.45 -1.07 12.61; O118 10.75 3.36 12.60; O120 14.04 -0.33 12.63; O125 9.66 1.10 12.47; O132 11.84 1.67 14.37; H148 12.76 1.51 14.74; Cl155 14.53 0.87 15.36; H156 8.26 1.99 15.83; O157 8.48 1.70 14.94; H158 11.26 1.37 15.08; H159 8.08 2.34 14.33", "the path's end": "O78 11.95 3.19 10.46; O84 12.85 -1.44 10.46; O85 13.67 0.98 10.53; O90 9.15 2.53 10.41; O96 11.21 0.51 10.53; Al104 10.66 2.11 11.27; Al106 12.59 -0.03 11.75; O117 11.42 -1.14 12.57; O118 10.59 3.48 12.56; O120 14.14 -0.51 12.55; O125 9.62 1.12 12.49; O132 9.29 1.54 15.21; H148 10.14 1.74 15.60; Cl155 12.33 1.40 13.70; H156 6.45 2.40 15.34; O157 6.98 3.17 15.09; H158 8.69 2.28 15.40; H159 7.23 3.02 14.14"}, "notes_on_the_results": {"doubts": ["Intermediate 1 lies 0.44 eV above the path's start. No path up to it was converged, so a higher saddle may lie there.", "At the path's start Cl155–H156 and O157–H158 parted already. No saddle was located for that, and one may lie higher.", "Another proposed path, which might be lower, came to nothing in DFT. A fragment took another site first.", "At the saddle none of the step's own bonds is clearly forming or breaking: each is either well beyond a bond's length or little changed by the unstable mode, in which H158 moves most. So it's either a very loose saddle or that of another motion on the way, such as a group's turning. Values that rest on it are this path's, and a better path may lie lower."]}, "run_times": ["search for the step's paths with the learned potential PET-MAD and D3(BJ), 2 runs (159 atoms): 5,362 to 5,666 s each on 16 vCPUs (AMD EPYC).", "starts for a second search with the learned potential PET-MAD and D3(BJ), 2 runs (159 atoms): 307 to 454 s each on 8 vCPUs (AMD EPYC, Intel Xeon).", "searches for saddles and their ends with a learned potential, and not DFT, 2 runs (159 atoms): 73 to 111 s each on one shared H100.", "single points on a second search's paths with the learned potential PET-MAD and D3(BJ), 2 runs (159 atoms): 256 to 321 s each on 4 vCPUs (AMD EPYC, Intel Xeon).", "r²SCAN+rVV10 relaxation, with the learned potential PET-MAD choosing the steps, 18 runs (153 to 159 atoms): 31 to 387 s each on 16 vCPUs (AMD EPYC, Intel Xeon).", "r²SCAN+rVV10 single point, with a search for lower electronic states, 26 runs (153 to 159 atoms): 37 to 154 s each on 16 vCPUs (AMD EPYC, Intel Xeon).", "r²SCAN+rVV10 relaxation of a molecule in the DFT code, with the learned potential PET-MAD choosing the steps, 6 runs (2 to 3 atoms): 9 to 20 s each on 8 vCPUs (AMD EPYC).", "r²SCAN+rVV10 single point of a molecule in the DFT code, with a search for lower electronic states, 6 runs (2 to 3 atoms): 12 to 15 s each on 8 vCPUs (AMD EPYC).", "r²SCAN+rVV10 search for saddles and their ends in the DFT code, with the learned potential PET-MAD choosing the steps, 2 runs (159 atoms): 5,131 to 5,698 s each on 16 vCPUs (AMD EPYC).", "search for the lowest product with the learned potential PET-MAD and D3(BJ), 2 runs (156 to 159 atoms): 477 to 530 s each on 16 vCPUs (AMD EPYC).", "first guesses at the step's saddles with the learned potential PET-MAD and D3(BJ) (156 atoms): 421 s on 16 vCPUs (AMD EPYC).", "relaxations with a learned potential, and not DFT (153 atoms): 40 s on one shared H100.", "checks of the proposed structures with the learned potential PET-MAD and D3(BJ) (156 atoms): 39 s on 8 vCPUs (AMD EPYC).", "relaxations with the learned potential PET-MAD and D3(BJ) (153 atoms): 73 s on 8 vCPUs (AMD EPYC).", "rev-vdW-DF2 single point of a molecule in the DFT code, with a search for lower electronic states, 6 runs (2 to 3 atoms): 9 to 46 s each on 8 vCPUs (AMD EPYC, Intel Xeon).", "RPBE single point of a molecule in the DFT code, with a search for lower electronic states, 6 runs (2 to 3 atoms): 5 to 37 s each on 8 vCPUs (AMD EPYC, Intel Xeon).", "HSE06-D3(BJ) single point of a molecule in the DFT code, with a search for lower electronic states, 6 runs (2 to 3 atoms): 11 to 148 s each on 8 vCPUs (AMD EPYC, Intel Xeon).", "ωB97M-V single point of a molecule in the DFT code, with a search for lower electronic states, 6 runs (2 to 3 atoms): 29 to 341 s each on 8 vCPUs (AMD EPYC, Intel Xeon).", "rev-vdW-DF2 single point, with a search for lower electronic states, 2 runs (153 to 154 atoms): 28 to 74 s each on 16 vCPUs (AMD EPYC).", "RPBE single point, with a search for lower electronic states, 2 runs (153 to 154 atoms): 19 to 31 s each on 16 vCPUs (AMD EPYC, Intel Xeon).", "HSE06-D3(BJ) single point, with a search for lower electronic states (154 atoms): 18 s on one H200.", "ωB97M-V single point, with a search for lower electronic states (154 atoms): 18 s on one H200.", "rev-vdW-DF2 single points on 4 structures in the DFT code, with a search for lower electronic states, 2 runs (159 atoms): 145 to 268 s each on 16 vCPUs (AMD EPYC, Intel Xeon 6975P-C).", "RPBE single points on 4 structures in the DFT code, with a search for lower electronic states, 2 runs (159 atoms): 148 s each on 16 vCPUs (Intel Xeon, Intel Xeon 6975P-C).", "HSE06-D3(BJ) single points on 4 structures in the DFT code, with a search for lower electronic states, 2 runs (159 atoms): 60 to 61 s each on one H100.", "ωB97M-V single points on 4 structures in the DFT code, with a search for lower electronic states, 2 runs (159 atoms): 88 to 100 s each on one H100.", "r²SCAN+rVV10 force constants by finite differences in the DFT code, 10 runs (153 to 159 atoms): 214 to 1,978 s each on 16 vCPUs (AMD EPYC, Intel Xeon).", "r²SCAN+rVV10 force constants by finite differences in the DFT code, 6 runs (2 to 3 atoms): 27 to 106 s each on 8 vCPUs (AMD EPYC, Intel Xeon).", "HSE06-D3(BJ) single point, with a search for lower electronic states (153 atoms): 257 s on 16 vCPUs (Intel Xeon 6975P-C).", "ωB97M-V single point, with a search for lower electronic states (153 atoms): 1,159 s on 16 vCPUs (Intel Xeon Platinum 8488C)."]}